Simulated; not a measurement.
{"material": "amorphous Si₀.₇B₀.₃O₀.₄₁N₀.₉₆ on 4H-SiC", "family": "amorphous insulators on GaN and silicon carbide", "design": {"channel": "4H-SiC", "host": "Si", "guest": "B", "share": 0.3, "nitrogen": 0.7}, "what": "one periodic stack of amorphous Si₀.₇B₀.₃O₀.₄₁N₀.₉₆ and 4H-SiC(0001), with two interfaces", "formula": "B16C120H24N58O25Si158", "method": "Quenched from the melt with the learned potential PET-MAD, and partly relaxed in r²SCAN with the channel's inner planes held. The barriers use this stack's line-up, HSE06 edges for the channel, and dielectric-dependent PBE0 edges for the vibrating glass. The channel is two mirrored halves, whose backs are capped with hydrogen and face each other across a gap.", "check_against_measurements": {"summary": "Barriers for holes were compared with 18 photoemission values from three groups, mostly of simple oxides on GaN. A change of insulator within one group's values was 0.63 eV off, against 1.03 eV for predicting no change, but among the metal oxides alone it was hardly better than predicting no change. Barriers for electrons failed the same check (1.6 eV off, no better than no change), and oxynitrides, the interface's own dipole and the other properties are unchecked.", "properties": {"barrier for holes": {"bar": "missed, with an error in a change of 0.63 eV, where 0.5 was allowed and predicting no change gives 1.03", "least_change_taken_as_resolved": "0.65 eV"}}, "failed": {"barrier for electrons": "an error in a change of 1.63 eV, against a bar of 0.50 and 1.60 for predicting no change"}}, "known_limit": "Against 12 measured cases on GaN and SiC, ten of this method's conduction edges were within about 0.8 eV, as often high as low. MgO's was about 3 eV too low, and that of an oxide of Al and Ti 1.5 eV too high. So a change in the barrier for electrons between insulators was no better than predicting none.", "caveats": ["By our own rule, a cell is partly crystallised if its cations' strongest Bragg peak is over half a perfect crystal's. Glassy ones have 0.15 to 0.4 of it, and some lie between.", "The hybrid's gaps of these glasses can miss those of real films by about 2 eV either way. Silica's is 9.9 eV against a measured 8.9 (Afanas'ev and Stesmans, 2000), and MgO's barriers on GaN are 2.3 eV for holes and 0.1 for electrons, against a measured 1.2 and 2.8 (Supardan and colleagues, 2019)."], "quench_ps": 13.8, "partly_crystallised": false, "strongest_bragg_peak_of_the_cations": 0.143, "barriers_ev": {"electrons": 1.682, "holes": 1.09}, "r2scan_gap_at_one_k_point_ev": 1.495, "largest_force_left_ev_angstrom": 0.076, "structure_from_learned_potential": {"lattice_angstrom": [[9.228, 5.328, 0.0], [-9.228, 5.328, 0.0], [0.0, 0.0, 45.448]], "sites_fractional": [["Si", 0.996, 0.5005, 0.6023], ["Si", 0.1674, 0.8332, 0.6018], ["Si", 0.0068, 0.0079, 0.6049], ["Si", 0.1664, 0.3332, 0.6007], ["Si", 0.3223, 0.654, 0.6045], ["Si", 0.3407, 0.1735, 0.6032], ["Si", 0.4984, 0.5043, 0.6014], ["Si", 0.666, 0.8301, 0.6047], ["Si", 0.4943, 0.9889, 0.6064], ["Si", 0.6646, 0.3374, 0.6004], ["Si", 0.8353, 0.6757, 0.6035], ["Si", 0.8295, 0.1727, 0.6021], ["C", 0.1644, 0.6647, 0.5891], ["C", 0.336, 0.0014, 0.5906], ["C", 0.1703, 0.1687, 0.5892], ["C", 0.3306, 0.4995, 0.5881], ["C", 0.496, 0.8258, 0.5911], ["C", 0.5004, 0.3384, 0.5875], ["C", 0.6682, 0.6699, 0.5888], ["C", 0.8338, 0.0031, 0.5918], ["C", 0.6585, 0.1624, 0.5895], ["C", 0.8339, 0.5056, 0.5887], ["C", 0.0031, 0.8393, 0.5893], ["C", 0.9991, 0.3352, 0.5884], ["Si", 0.1664, 0.666, 0.5475], ["Si", 0.3347, 0.0007, 0.5482], ["Si", 0.1673, 0.1664, 0.5476], ["Si", 0.3331, 0.5006, 0.547], ["Si", 0.4992, 0.8317, 0.5485], ["Si", 0.5, 0.3341, 0.5468], ["Si", 0.6672, 0.6675, 0.5475], ["Si", 0.8333, 0.0001, 0.5485], ["Si", 0.6639, 0.1646, 0.5478], ["Si", 0.8337, 0.5017, 0.5473], ["Si", 0.0005, 0.8346, 0.5477], ["Si", 0.9997, 0.3337, 0.5471], ["C", 0.1667, 0.5, 0.5338], ["C", 0.3333, 0.8333, 0.5338], ["C", 0.1667, 1.0, 0.5338], ["C", 0.3333, 0.3333, 0.5338], ["C", 0.5, 0.6667, 0.5338], ["C", 0.5, 0.1667, 0.5338], ["C", 0.6667, 0.5, 0.5338], ["C", 0.8333, 0.8333, 0.5338], ["C", 0.6667, 1.0, 0.5338], ["C", 0.8333, 0.3333, 0.5338], ["C", 0.0, 0.6667, 0.5338], ["C", 0.0, 0.1667, 0.5338], ["Si", 0.1667, 0.5, 0.4922], ["Si", 0.3333, 0.8333, 0.4922], ["Si", 0.1667, 1.0, 0.4922], ["Si", 0.3333, 0.3333, 0.4922], ["Si", 0.5, 0.6667, 0.4922], ["Si", 0.5, 0.1667, 0.4922], ["Si", 0.6667, 0.5, 0.4922], ["Si", 0.8333, 0.8333, 0.4922], ["Si", 0.6667, 1.0, 0.4922], ["Si", 0.8333, 0.3333, 0.4922], ["Si", 0.0, 0.6667, 0.4922], ["Si", 0.0, 0.1667, 0.4922], ["C", 0.1667, 0.6667, 0.4783], ["C", 0.3333, 0.0, 0.4783], ["C", 0.1667, 0.1667, 0.4783], ["C", 0.3333, 0.5, 0.4783], ["C", 0.5, 0.8333, 0.4783], ["C", 0.5, 0.3333, 0.4783], ["C", 0.6667, 0.6667, 0.4783], ["C", 0.8333, 0.0, 0.4783], ["C", 0.6667, 0.1667, 0.4783], ["C", 0.8333, 0.5, 0.4783], ["C", 0.0, 0.8333, 0.4783], ["C", 0.0, 0.3333, 0.4783], ["Si", 0.1667, 0.6667, 0.4368], ["Si", 0.3333, 0.0, 0.4368], ["Si", 0.1667, 0.1667, 0.4368], ["Si", 0.3333, 0.5, 0.4368], ["Si", 0.5, 0.8333, 0.4368], ["Si", 0.5, 0.3333, 0.4368], ["Si", 0.6667, 0.6667, 0.4368], ["Si", 0.8333, 0.0, 0.4368], ["Si", 0.6667, 0.1667, 0.4368], ["Si", 0.8333, 0.5, 0.4368], ["Si", 0.0, 0.8333, 0.4368], ["Si", 0.0, 0.3333, 0.4368], ["C", 1.0, 0.5, 0.423], ["C", 0.1667, 0.8333, 0.423], ["C", 0.0, 0.0, 0.423], ["C", 0.1667, 0.3333, 0.423], ["C", 0.3333, 0.6667, 0.423], ["C", 0.3333, 0.1667, 0.423], ["C", 0.5, 0.5, 0.423], ["C", 0.6667, 0.8333, 0.423], ["C", 0.5, 1.0, 0.423], ["C", 0.6667, 0.3333, 0.423], ["C", 0.8333, 0.6667, 0.423], ["C", 0.8333, 0.1667, 0.423], ["Si", 1.0, 0.5, 0.3814], ["Si", 0.1667, 0.8333, 0.3814], ["Si", 0.0, 0.0, 0.3814], ["Si", 0.1667, 0.3333, 0.3814], ["Si", 0.3333, 0.6667, 0.3814], ["Si", 0.3333, 0.1667, 0.3814], ["Si", 0.5, 0.5, 0.3814], ["Si", 0.6667, 0.8333, 0.3814], ["Si", 0.5, 1.0, 0.3814], ["Si", 0.6667, 0.3333, 0.3814], ["Si", 0.8333, 0.6667, 0.3814], ["Si", 0.8333, 0.1667, 0.3814], ["C", 0.1667, 0.6667, 0.3675], ["C", 0.3333, 0.0, 0.3675], ["C", 0.1667, 0.1667, 0.3675], ["C", 0.3333, 0.5, 0.3675], ["C", 0.5, 0.8333, 0.3675], ["C", 0.5, 0.3333, 0.3675], ["C", 0.6667, 0.6667, 0.3675], ["C", 0.8333, 0.0, 0.3675], ["C", 0.6667, 0.1667, 0.3675], ["C", 0.8333, 0.5, 0.3675], ["C", 0.0, 0.8333, 0.3675], ["C", 0.0, 0.3333, 0.3675], ["H", 0.1667, 0.6667, 0.344], ["H", 0.3333, 0.0, 0.344], ["H", 0.1667, 0.1667, 0.344], ["H", 0.3333, 0.5, 0.344], ["H", 0.5, 0.8333, 0.344], ["H", 0.5, 0.3333, 0.344], ["H", 0.6667, 0.6667, 0.344], ["H", 0.8333, 0.0, 0.344], ["H", 0.6667, 0.1667, 0.344], ["H", 0.8333, 0.5, 0.344], ["H", 0.0, 0.8333, 0.344], ["H", 0.0, 0.3333, 0.344], ["Si", 0.0046, 0.5081, 0.9986], ["Si", 0.1775, 0.8387, 0.9987], ["Si", 0.007, 0.0049, 0.9986], ["Si", 0.1638, 0.3369, 0.0014], ["Si", 0.3376, 0.6635, 0.0005], ["Si", 0.3362, 0.1766, 0.9998], ["Si", 0.504, 0.5057, 0.001], ["Si", 0.669, 0.8439, 0.9992], ["Si", 0.496, 0.001, 0.0], ["Si", 0.663, 0.3354, 0.9994], ["Si", 0.8496, 0.68, 0.9961], ["Si", 0.8311, 0.1732, 0.0017], ["C", 0.1697, 0.6696, 0.0137], ["C", 0.3347, 0.0072, 0.0131], ["C", 0.1672, 0.1708, 0.0135], ["C", 0.3338, 0.4964, 0.0153], ["C", 0.5012, 0.8372, 0.0144], ["C", 0.5021, 0.3378, 0.015], ["C", 0.6756, 0.6765, 0.0111], ["C", 0.8396, 0.0073, 0.0133], ["C", 0.6629, 0.1688, 0.0141], ["C", 0.8351, 0.5057, 0.011], ["C", 0.0085, 0.8401, 0.0128], ["C", 0.9997, 0.3404, 0.0138], ["Si", 0.1668, 0.6671, 0.0551], ["Si", 0.3334, 0.001, 0.0551], ["Si", 0.1666, 0.1671, 0.0554], ["Si", 0.3333, 0.4989, 0.0561], ["Si", 0.5003, 0.8341, 0.0554], ["Si", 0.5001, 0.3336, 0.0558], ["Si", 0.6692, 0.669, 0.0543], ["Si", 0.8346, 0.001, 0.0551], ["Si", 0.6653, 0.1666, 0.0556], ["Si", 0.8337, 0.5018, 0.0544], ["Si", 0.0013, 0.8343, 0.0548], ["Si", 0.0002, 0.3352, 0.0556], ["C", 0.1667, 0.5, 0.0691], ["C", 0.3333, 0.8333, 0.0691], ["C", 0.1667, 1.0, 0.0691], ["C", 0.3333, 0.3333, 0.0691], ["C", 0.5, 0.6667, 0.0691], ["C", 0.5, 0.1667, 0.0691], ["C", 0.6667, 0.5, 0.0691], ["C", 0.8333, 0.8333, 0.0691], ["C", 0.6667, 1.0, 0.0691], ["C", 0.8333, 0.3333, 0.0691], ["C", 0.0, 0.6667, 0.0691], ["C", 0.0, 0.1667, 0.0691], ["Si", 0.1667, 0.5, 0.1108], ["Si", 0.3333, 0.8333, 0.1108], ["Si", 0.1667, 1.0, 0.1108], ["Si", 0.3333, 0.3333, 0.1108], ["Si", 0.5, 0.6667, 0.1108], ["Si", 0.5, 0.1667, 0.1108], ["Si", 0.6667, 0.5, 0.1108], ["Si", 0.8333, 0.8333, 0.1108], ["Si", 0.6667, 1.0, 0.1108], ["Si", 0.8333, 0.3333, 0.1108], ["Si", 0.0, 0.6667, 0.1108], ["Si", 0.0, 0.1667, 0.1108], ["C", 0.1667, 0.6667, 0.1247], ["C", 0.3333, 0.0, 0.1247], ["C", 0.1667, 0.1667, 0.1247], ["C", 0.3333, 0.5, 0.1247], ["C", 0.5, 0.8333, 0.1247], ["C", 0.5, 0.3333, 0.1247], ["C", 0.6667, 0.6667, 0.1247], ["C", 0.8333, 0.0, 0.1247], ["C", 0.6667, 0.1667, 0.1247], ["C", 0.8333, 0.5, 0.1247], ["C", 0.0, 0.8333, 0.1247], ["C", 0.0, 0.3333, 0.1247], ["Si", 0.1667, 0.6667, 0.1662], ["Si", 0.3333, 0.0, 0.1662], ["Si", 0.1667, 0.1667, 0.1662], ["Si", 0.3333, 0.5, 0.1662], ["Si", 0.5, 0.8333, 0.1662], ["Si", 0.5, 0.3333, 0.1662], ["Si", 0.6667, 0.6667, 0.1662], ["Si", 0.8333, 0.0, 0.1662], ["Si", 0.6667, 0.1667, 0.1662], ["Si", 0.8333, 0.5, 0.1662], ["Si", 0.0, 0.8333, 0.1662], ["Si", 0.0, 0.3333, 0.1662], ["C", 1.0, 0.5, 0.1799], ["C", 0.1667, 0.8333, 0.1799], ["C", 0.0, 0.0, 0.1799], ["C", 0.1667, 0.3333, 0.1799], ["C", 0.3333, 0.6667, 0.1799], ["C", 0.3333, 0.1667, 0.1799], ["C", 0.5, 0.5, 0.1799], ["C", 0.6667, 0.8333, 0.1799], ["C", 0.5, 1.0, 0.1799], ["C", 0.6667, 0.3333, 0.1799], ["C", 0.8333, 0.6667, 0.1799], ["C", 0.8333, 0.1667, 0.1799], ["Si", 1.0, 0.5, 0.2216], ["Si", 0.1667, 0.8333, 0.2216], ["Si", 0.0, 0.0, 0.2216], ["Si", 0.1667, 0.3333, 0.2216], ["Si", 0.3333, 0.6667, 0.2216], ["Si", 0.3333, 0.1667, 0.2216], ["Si", 0.5, 0.5, 0.2216], ["Si", 0.6667, 0.8333, 0.2216], ["Si", 0.5, 1.0, 0.2216], ["Si", 0.6667, 0.3333, 0.2216], ["Si", 0.8333, 0.6667, 0.2216], ["Si", 0.8333, 0.1667, 0.2216], ["C", 0.1667, 0.6667, 0.2355], ["C", 0.3333, 0.0, 0.2355], ["C", 0.1667, 0.1667, 0.2355], ["C", 0.3333, 0.5, 0.2355], ["C", 0.5, 0.8333, 0.2355], ["C", 0.5, 0.3333, 0.2355], ["C", 0.6667, 0.6667, 0.2355], ["C", 0.8333, 0.0, 0.2355], ["C", 0.6667, 0.1667, 0.2355], ["C", 0.8333, 0.5, 0.2355], ["C", 0.0, 0.8333, 0.2355], ["C", 0.0, 0.3333, 0.2355], ["H", 0.1667, 0.6667, 0.259], ["H", 0.3333, 0.0, 0.259], ["H", 0.1667, 0.1667, 0.259], ["H", 0.3333, 0.5, 0.259], ["H", 0.5, 0.8333, 0.259], ["H", 0.5, 0.3333, 0.259], ["H", 0.6667, 0.6667, 0.259], ["H", 0.8333, 0.0, 0.259], ["H", 0.6667, 0.1667, 0.259], ["H", 0.8333, 0.5, 0.259], ["H", 0.0, 0.8333, 0.259], ["H", 0.0, 0.3333, 0.259], ["N", 0.5436, 0.1612, 0.8732], ["Si", 0.2543, 0.6599, 0.839], ["N", 0.9016, 0.0324, 0.7618], ["Si", 0.7689, 0.8907, 0.7827], ["Si", 0.5198, 0.3586, 0.6512], ["O", 0.5186, 0.4959, 0.9655], ["O", 0.0822, 0.6657, 0.766], ["N", 0.8406, 0.611, 0.7834], ["N", 0.5506, 0.6827, 0.9207], ["N", 0.8185, 0.4558, 0.8656], ["Si", 0.3857, 0.6557, 0.9321], ["Si", 0.5993, 0.9081, 0.6663], ["N", 0.8509, 0.7169, 0.6412], ["O", 0.1375, 0.3149, 0.8668], ["Si", 0.839, 0.2022, 0.6996], ["Si", 0.0614, 0.4284, 0.8161], ["Si", 0.8577, 0.8551, 0.8795], ["N", 0.7822, 0.1757, 0.7372], ["Si", 0.5014, 0.2147, 0.7972], ["N", 0.6977, 0.0045, 0.914], ["O", 0.2631, 0.7761, 0.6921], ["N", 0.6855, 0.7085, 0.8704], ["N", 0.8129, 0.1902, 0.9639], ["O", 0.8176, 0.2039, 0.637], ["Si", 0.1399, 0.3678, 0.9006], ["Si", 0.3689, 0.3247, 0.8895], ["B", 0.1123, 0.1955, 0.8041], ["N", 0.333, 0.1974, 0.8632], ["O", 0.0428, 0.8385, 0.6883], ["N", 0.3323, 0.2709, 0.7347], ["Si", 0.8145, 0.3447, 0.6517], ["Si", 0.5079, 0.9635, 0.767], ["Si", 0.294, 0.7926, 0.6566], ["O", 0.1663, 0.3302, 0.6367], ["Si", 0.9821, 0.8971, 0.7142], ["Si", 0.5193, 0.6274, 0.8492], ["N", 0.5244, 0.3976, 0.9125], ["Si", 0.5052, 0.3541, 0.9491], ["O", 0.9695, 0.4798, 0.6389], ["N", 0.8988, 0.0373, 0.8715], ["N", 0.327, 0.4728, 0.6867], ["B", 0.7921, 0.0748, 0.7572], ["Si", 0.0252, 0.8467, 0.6533], ["O", 0.8104, 0.3311, 0.6871], ["Si", 0.6634, 0.0338, 0.9497], ["N", 0.2311, 0.8064, 0.8445], ["O", 0.6531, 0.5251, 0.7305], ["Si", 0.7879, 0.4327, 0.7921], ["N", 0.1679, 0.2083, 0.7752], ["N", 0.0338, 0.255, 0.8169], ["N", 0.3349, 0.2097, 0.9615], ["N", 0.2337, 0.5486, 0.9083], ["N", 0.0834, 0.5144, 0.8502], ["N", 0.2155, 0.1681, 0.6898], ["O", 0.4745, 0.9188, 0.7324], ["B", 0.4002, 0.1087, 0.8757], ["N", 0.2216, 0.2717, 0.914], ["Si", 0.7596, 0.6469, 0.754], ["N", 0.3435, 0.6287, 0.9662], ["B", 0.7326, 0.7242, 0.6567], ["Si", 0.262, 0.9012, 0.8116], ["O", 0.7171, 0.051, 0.6836], ["Si", 0.5752, 0.5722, 0.8976], ["N", 0.6694, 0.3531, 0.6385], ["Si", 0.6973, 0.8464, 0.9277], ["O", 0.416, 0.7033, 0.8495], ["N", 0.4896, 0.9912, 0.9611], ["N", 0.4334, 0.488, 0.8733], ["B", 0.2176, 0.1425, 0.721], ["O", 0.6317, 0.3272, 0.9633], ["B", 0.2218, 0.6799, 0.9094], ["N", 0.1633, 0.8222, 0.6397], ["O", 0.6844, 0.736, 0.7662], ["N", 0.0027, 0.5044, 0.9586], ["N", 0.2868, 0.6252, 0.6441], ["N", 0.9984, 0.8451, 0.8614], ["O", 0.9272, 0.4193, 0.7994], ["N", 0.0321, 0.0117, 0.6429], ["B", 0.9541, 0.4961, 0.8617], ["N", 0.6607, 0.6449, 0.6825], ["N", 0.6703, 0.9758, 0.7769], ["Si", 0.0281, 0.1678, 0.8501], ["B", 0.0555, 0.0878, 0.7579], ["Si", 0.3557, 0.3372, 0.6998], ["B", 0.3172, 0.2784, 0.7653], ["Si", 0.9595, 0.3303, 0.9475], ["N", 0.662, 0.8096, 0.6438], ["N", 0.3518, 0.8533, 0.7863], ["N", 0.353, 0.7956, 0.9217], ["N", 0.9604, 0.2841, 0.9115], ["O", 0.2838, 0.9835, 0.8891], ["N", 0.0931, 0.6998, 0.9048], ["Si", 0.692, 0.2818, 0.8559], ["Si", 0.3814, 0.7694, 0.7145], ["O", 0.7945, 0.2005, 0.8611], ["N", 0.017, 0.2642, 0.6831], ["N", 0.2201, 0.5741, 0.8034], ["N", 0.1171, 0.0946, 0.8279], ["N", 0.1081, 0.0245, 0.7369], ["Si", 0.4839, 0.6149, 0.6686], ["Si", 0.0463, 0.6835, 0.9438], ["O", 0.9218, 0.9889, 0.6958], ["N", 0.0306, 0.0102, 0.9589], ["N", 0.6836, 0.8892, 0.9627], ["N", 0.5249, 0.377, 0.6885], ["B", 0.0016, 0.7062, 0.7831], ["B", 0.6282, 0.5214, 0.7008], ["Si", 0.1781, 0.4292, 0.665], ["N", 0.5496, 0.1399, 0.7676], ["N", 0.4717, 0.9334, 0.6449], ["B", 0.2751, 0.1371, 0.8362], ["O", 0.7494, 0.3709, 0.7582], ["N", 0.5304, 0.5811, 0.815], ["O", 0.8918, 0.7607, 0.7343], ["B", 0.9398, 0.8659, 0.9445], ["N", 0.6564, 0.3164, 0.8172], ["N", 0.4968, 0.7636, 0.689], ["B", 0.6893, 0.2278, 0.7528], ["Si", 0.0487, 0.1184, 0.6744], ["Si", 0.2391, 0.6781, 0.7731], ["N", 0.0794, 0.8374, 0.8006], ["Si", 0.1737, 0.1856, 0.9474], ["B", 0.4872, 0.4615, 0.8015], ["Si", 0.1487, 0.8338, 0.8765], ["O", 0.3796, 0.206, 0.6385], ["O", 0.1159, 0.3007, 0.9638], ["O", 0.8462, 0.8792, 0.8133], ["N", 0.2041, 0.8263, 0.9607], ["B", 0.35, 0.8754, 0.9477], ["Si", 0.9988, 0.8961, 0.8251], ["N", 0.9116, 0.7216, 0.9575], ["N", 0.4433, 0.3374, 0.7855], ["Si", 0.8227, 0.1289, 0.8906], ["N", 0.3459, 0.0849, 0.815], ["N", 0.8569, 0.8506, 0.9173], ["O", 0.2989, 0.6525, 0.7417], ["N", 0.4948, 0.4994, 0.6386]]}, "structure_after_r2scan": {"lattice_angstrom": [[9.228, 5.328, 0.0], [-9.228, 5.328, 0.0], [0.0, 0.0, 45.448]], "sites_fractional": [["Si", 0.9938, 0.496, 0.6026], ["Si", 0.1655, 0.8294, 0.602], ["Si", 0.005, 0.0037, 0.605], ["Si", 0.1649, 0.329, 0.6009], ["Si", 0.3198, 0.6495, 0.6047], ["Si", 0.3386, 0.1691, 0.6032], ["Si", 0.4967, 0.5002, 0.6017], ["Si", 0.6646, 0.8263, 0.6048], ["Si", 0.4923, 0.9844, 0.6066], ["Si", 0.6634, 0.333, 0.6006], ["Si", 0.8334, 0.671, 0.6036], ["Si", 0.8281, 0.1687, 0.6022], ["C", 0.1626, 0.6614, 0.5892], ["C", 0.3341, 0.9977, 0.5906], ["C", 0.1687, 0.165, 0.5892], ["C", 0.3291, 0.4959, 0.5882], ["C", 0.4948, 0.8226, 0.5911], ["C", 0.4991, 0.3346, 0.5876], ["C", 0.6664, 0.666, 0.5889], ["C", 0.8324, 0.9997, 0.5919], ["C", 0.6574, 0.159, 0.5894], ["C", 0.8323, 0.5017, 0.5888], ["C", 0.0012, 0.8353, 0.5893], ["C", 0.9981, 0.3317, 0.5885], ["Si", 0.1659, 0.6653, 0.5476], ["Si", 0.3344, 0.0001, 0.5482], ["Si", 0.1671, 0.1658, 0.5476], ["Si", 0.3328, 0.5001, 0.5471], ["Si", 0.4989, 0.831, 0.5486], ["Si", 0.4999, 0.3337, 0.5469], ["Si", 0.6669, 0.6668, 0.5476], ["Si", 0.8332, 0.9997, 0.5486], ["Si", 0.6635, 0.1639, 0.5478], ["Si", 0.8335, 0.5011, 0.5474], ["Si", 0.0003, 0.834, 0.5478], ["Si", 0.9996, 0.3333, 0.5473], ["C", 0.1667, 0.5, 0.5338], ["C", 0.3333, 0.8333, 0.5338], ["C", 0.1667, 1.0, 0.5338], ["C", 0.3333, 0.3333, 0.5338], ["C", 0.5, 0.6667, 0.5338], ["C", 0.5, 0.1667, 0.5338], ["C", 0.6667, 0.5, 0.5338], ["C", 0.8333, 0.8333, 0.5338], ["C", 0.6667, 1.0, 0.5338], ["C", 0.8333, 0.3333, 0.5338], ["C", 0.0, 0.6667, 0.5338], ["C", 0.0, 0.1667, 0.5338], ["Si", 0.1667, 0.5, 0.4922], ["Si", 0.3333, 0.8333, 0.4922], ["Si", 0.1667, 1.0, 0.4922], ["Si", 0.3333, 0.3333, 0.4922], ["Si", 0.5, 0.6667, 0.4922], ["Si", 0.5, 0.1667, 0.4922], ["Si", 0.6667, 0.5, 0.4922], ["Si", 0.8333, 0.8333, 0.4922], ["Si", 0.6667, 1.0, 0.4922], ["Si", 0.8333, 0.3333, 0.4922], ["Si", 0.0, 0.6667, 0.4922], ["Si", 0.0, 0.1667, 0.4922], ["C", 0.1667, 0.6667, 0.4783], ["C", 0.3333, 0.0, 0.4783], ["C", 0.1667, 0.1667, 0.4783], ["C", 0.3333, 0.5, 0.4783], ["C", 0.5, 0.8333, 0.4783], ["C", 0.5, 0.3333, 0.4783], ["C", 0.6667, 0.6667, 0.4783], ["C", 0.8333, 0.0, 0.4783], ["C", 0.6667, 0.1667, 0.4783], ["C", 0.8333, 0.5, 0.4783], ["C", 0.0, 0.8333, 0.4783], ["C", 0.0, 0.3333, 0.4783], ["Si", 0.1667, 0.6667, 0.4368], ["Si", 0.3333, 0.0, 0.4368], ["Si", 0.1667, 0.1667, 0.4368], ["Si", 0.3333, 0.5, 0.4368], ["Si", 0.5, 0.8333, 0.4368], ["Si", 0.5, 0.3333, 0.4368], ["Si", 0.6667, 0.6667, 0.4368], ["Si", 0.8333, 0.0, 0.4368], ["Si", 0.6667, 0.1667, 0.4368], ["Si", 0.8333, 0.5, 0.4368], ["Si", 0.0, 0.8333, 0.4368], ["Si", 0.0, 0.3333, 0.4368], ["C", 1.0, 0.5, 0.423], ["C", 0.1667, 0.8333, 0.423], ["C", 0.0, 0.0, 0.423], ["C", 0.1667, 0.3333, 0.423], ["C", 0.3333, 0.6667, 0.423], ["C", 0.3333, 0.1667, 0.423], ["C", 0.5, 0.5, 0.423], ["C", 0.6667, 0.8333, 0.423], ["C", 0.5, 1.0, 0.423], ["C", 0.6667, 0.3333, 0.423], ["C", 0.8333, 0.6667, 0.423], ["C", 0.8333, 0.1667, 0.423], ["Si", 1.0, 0.5, 0.3814], ["Si", 0.1667, 0.8333, 0.3814], ["Si", 0.0, 0.0, 0.3814], ["Si", 0.1667, 0.3333, 0.3814], ["Si", 0.3333, 0.6667, 0.3814], ["Si", 0.3333, 0.1667, 0.3814], ["Si", 0.5, 0.5, 0.3814], ["Si", 0.6667, 0.8333, 0.3814], ["Si", 0.5, 1.0, 0.3814], ["Si", 0.6667, 0.3333, 0.3814], ["Si", 0.8333, 0.6667, 0.3814], ["Si", 0.8333, 0.1667, 0.3814], ["C", 0.1667, 0.6667, 0.3675], ["C", 0.3333, 0.0, 0.3675], ["C", 0.1667, 0.1667, 0.3675], ["C", 0.3333, 0.5, 0.3675], ["C", 0.5, 0.8333, 0.3675], ["C", 0.5, 0.3333, 0.3675], ["C", 0.6667, 0.6667, 0.3675], ["C", 0.8333, 0.0, 0.3675], ["C", 0.6667, 0.1667, 0.3675], ["C", 0.8333, 0.5, 0.3675], ["C", 0.0, 0.8333, 0.3675], ["C", 0.0, 0.3333, 0.3675], ["H", 0.1667, 0.6667, 0.344], ["H", 0.3333, 0.0, 0.344], ["H", 0.1667, 0.1667, 0.344], ["H", 0.3333, 0.5, 0.344], ["H", 0.5, 0.8333, 0.344], ["H", 0.5, 0.3333, 0.344], ["H", 0.6667, 0.6667, 0.344], ["H", 0.8333, 0.0, 0.344], ["H", 0.6667, 0.1667, 0.344], ["H", 0.8333, 0.5, 0.344], ["H", 0.0, 0.8333, 0.344], ["H", 0.0, 0.3333, 0.344], ["Si", 0.0031, 0.5045, 0.9988], ["Si", 0.1761, 0.8356, 0.9988], ["Si", 0.0058, 0.0021, 0.999], ["Si", 0.1633, 0.3346, 0.0015], ["Si", 0.3364, 0.6601, 0.0003], ["Si", 0.3351, 0.1743, 0.0002], ["Si", 0.5035, 0.5037, 0.0012], ["Si", 0.6673, 0.8405, 0.9995], ["Si", 0.4952, 0.9983, 0.0001], ["Si", 0.6618, 0.3326, 0.9997], ["Si", 0.8477, 0.6765, 0.9964], ["Si", 0.8301, 0.1703, 0.0016], ["C", 0.1685, 0.6671, 0.0137], ["C", 0.3339, 0.0051, 0.0131], ["C", 0.1662, 0.1686, 0.0138], ["C", 0.333, 0.4941, 0.0155], ["C", 0.4997, 0.8345, 0.0144], ["C", 0.5013, 0.3358, 0.0152], ["C", 0.6745, 0.6743, 0.0115], ["C", 0.8384, 0.0049, 0.0133], ["C", 0.6624, 0.1665, 0.0142], ["C", 0.8338, 0.5027, 0.0112], ["C", 0.0072, 0.8376, 0.013], ["C", 0.9989, 0.3377, 0.0139], ["Si", 0.1665, 0.6664, 0.055], ["Si", 0.3332, 0.0006, 0.0551], ["Si", 0.1665, 0.1668, 0.0555], ["Si", 0.333, 0.4981, 0.056], ["Si", 0.4999, 0.8334, 0.0553], ["Si", 0.4998, 0.3331, 0.0559], ["Si", 0.6689, 0.6685, 0.0544], ["Si", 0.8345, 0.0007, 0.0551], ["Si", 0.6649, 0.166, 0.0555], ["Si", 0.8333, 0.5012, 0.0544], ["Si", 0.0011, 0.834, 0.0548], ["Si", 0.0, 0.3348, 0.0556], ["C", 0.1667, 0.5, 0.0691], ["C", 0.3333, 0.8333, 0.0691], ["C", 0.1667, 1.0, 0.0691], ["C", 0.3333, 0.3333, 0.0691], ["C", 0.5, 0.6667, 0.0691], ["C", 0.5, 0.1667, 0.0691], ["C", 0.6667, 0.5, 0.0691], ["C", 0.8333, 0.8333, 0.0691], ["C", 0.6667, 1.0, 0.0691], ["C", 0.8333, 0.3333, 0.0691], ["C", 0.0, 0.6667, 0.0691], ["C", 0.0, 0.1667, 0.0691], ["Si", 0.1667, 0.5, 0.1108], ["Si", 0.3333, 0.8333, 0.1108], ["Si", 0.1667, 1.0, 0.1108], ["Si", 0.3333, 0.3333, 0.1108], ["Si", 0.5, 0.6667, 0.1108], ["Si", 0.5, 0.1667, 0.1108], ["Si", 0.6667, 0.5, 0.1108], ["Si", 0.8333, 0.8333, 0.1108], ["Si", 0.6667, 1.0, 0.1108], ["Si", 0.8333, 0.3333, 0.1108], ["Si", 0.0, 0.6667, 0.1108], ["Si", 0.0, 0.1667, 0.1108], ["C", 0.1667, 0.6667, 0.1247], ["C", 0.3333, 0.0, 0.1247], ["C", 0.1667, 0.1667, 0.1247], ["C", 0.3333, 0.5, 0.1247], ["C", 0.5, 0.8333, 0.1247], ["C", 0.5, 0.3333, 0.1247], ["C", 0.6667, 0.6667, 0.1247], ["C", 0.8333, 0.0, 0.1247], ["C", 0.6667, 0.1667, 0.1247], ["C", 0.8333, 0.5, 0.1247], ["C", 0.0, 0.8333, 0.1247], ["C", 0.0, 0.3333, 0.1247], ["Si", 0.1667, 0.6667, 0.1662], ["Si", 0.3333, 0.0, 0.1662], ["Si", 0.1667, 0.1667, 0.1662], ["Si", 0.3333, 0.5, 0.1662], ["Si", 0.5, 0.8333, 0.1662], ["Si", 0.5, 0.3333, 0.1662], ["Si", 0.6667, 0.6667, 0.1662], ["Si", 0.8333, 0.0, 0.1662], ["Si", 0.6667, 0.1667, 0.1662], ["Si", 0.8333, 0.5, 0.1662], ["Si", 0.0, 0.8333, 0.1662], ["Si", 0.0, 0.3333, 0.1662], ["C", 1.0, 0.5, 0.1799], ["C", 0.1667, 0.8333, 0.1799], ["C", 0.0, 0.0, 0.1799], ["C", 0.1667, 0.3333, 0.1799], ["C", 0.3333, 0.6667, 0.1799], ["C", 0.3333, 0.1667, 0.1799], ["C", 0.5, 0.5, 0.1799], ["C", 0.6667, 0.8333, 0.1799], ["C", 0.5, 1.0, 0.1799], ["C", 0.6667, 0.3333, 0.1799], ["C", 0.8333, 0.6667, 0.1799], ["C", 0.8333, 0.1667, 0.1799], ["Si", 1.0, 0.5, 0.2216], ["Si", 0.1667, 0.8333, 0.2216], ["Si", 0.0, 0.0, 0.2216], ["Si", 0.1667, 0.3333, 0.2216], ["Si", 0.3333, 0.6667, 0.2216], ["Si", 0.3333, 0.1667, 0.2216], ["Si", 0.5, 0.5, 0.2216], ["Si", 0.6667, 0.8333, 0.2216], ["Si", 0.5, 1.0, 0.2216], ["Si", 0.6667, 0.3333, 0.2216], ["Si", 0.8333, 0.6667, 0.2216], ["Si", 0.8333, 0.1667, 0.2216], ["C", 0.1667, 0.6667, 0.2355], ["C", 0.3333, 0.0, 0.2355], ["C", 0.1667, 0.1667, 0.2355], ["C", 0.3333, 0.5, 0.2355], ["C", 0.5, 0.8333, 0.2355], ["C", 0.5, 0.3333, 0.2355], ["C", 0.6667, 0.6667, 0.2355], ["C", 0.8333, 0.0, 0.2355], ["C", 0.6667, 0.1667, 0.2355], ["C", 0.8333, 0.5, 0.2355], ["C", 0.0, 0.8333, 0.2355], ["C", 0.0, 0.3333, 0.2355], ["H", 0.1667, 0.6667, 0.259], ["H", 0.3333, 0.0, 0.259], ["H", 0.1667, 0.1667, 0.259], ["H", 0.3333, 0.5, 0.259], ["H", 0.5, 0.8333, 0.259], ["H", 0.5, 0.3333, 0.259], ["H", 0.6667, 0.6667, 0.259], ["H", 0.8333, 0.0, 0.259], ["H", 0.6667, 0.1667, 0.259], ["H", 0.8333, 0.5, 0.259], ["H", 0.0, 0.8333, 0.259], ["H", 0.0, 0.3333, 0.259], ["N", 0.5447, 0.1546, 0.8744], ["Si", 0.2506, 0.6488, 0.8386], ["N", 0.898, 0.0205, 0.7624], ["Si", 0.7639, 0.8788, 0.7828], ["Si", 0.5164, 0.3504, 0.6512], ["O", 0.5228, 0.4932, 0.9659], ["O", 0.0787, 0.6539, 0.7662], ["N", 0.8372, 0.6002, 0.7831], ["N", 0.5478, 0.6762, 0.9211], ["N", 0.8167, 0.4466, 0.8662], ["Si", 0.3827, 0.65, 0.9322], ["Si", 0.5957, 0.8991, 0.6664], ["N", 0.8486, 0.7112, 0.6413], ["O", 0.1358, 0.3045, 0.8669], ["Si", 0.8365, 0.1935, 0.6998], ["Si", 0.0561, 0.4169, 0.8162], ["Si", 0.8548, 0.8465, 0.8797], ["N", 0.7785, 0.1638, 0.7374], ["Si", 0.4978, 0.2027, 0.7976], ["N", 0.6976, 0.9988, 0.9141], ["O", 0.2594, 0.7665, 0.6923], ["N", 0.6818, 0.7005, 0.8708], ["N", 0.8114, 0.1855, 0.9638], ["O", 0.8147, 0.1975, 0.6371], ["Si", 0.1376, 0.3613, 0.9004], ["Si", 0.3654, 0.3165, 0.8894], ["B", 0.1059, 0.1835, 0.804], ["N", 0.3312, 0.1885, 0.8631], ["O", 0.0389, 0.8299, 0.6884], ["N", 0.3278, 0.2629, 0.735], ["Si", 0.8118, 0.3377, 0.652], ["Si", 0.5032, 0.9512, 0.7671], ["Si", 0.2898, 0.7837, 0.6568], ["O", 0.1638, 0.322, 0.6369], ["Si", 0.9784, 0.8883, 0.7142], ["Si", 0.5174, 0.6179, 0.849], ["N", 0.5197, 0.3908, 0.9129], ["Si", 0.5034, 0.3493, 0.9494], ["O", 0.9658, 0.4732, 0.6391], ["N", 0.8971, 0.0291, 0.8717], ["N", 0.324, 0.4637, 0.687], ["B", 0.788, 0.062, 0.7572], ["Si", 0.0224, 0.8394, 0.6534], ["O", 0.8074, 0.3223, 0.6874], ["Si", 0.662, 0.029, 0.9495], ["N", 0.2267, 0.7945, 0.8444], ["O", 0.6477, 0.5161, 0.7307], ["Si", 0.7836, 0.4222, 0.7919], ["N", 0.1633, 0.1967, 0.7754], ["N", 0.0284, 0.2435, 0.8169], ["N", 0.3332, 0.2082, 0.9621], ["N", 0.2314, 0.5422, 0.9085], ["N", 0.0804, 0.5033, 0.8503], ["N", 0.2121, 0.1592, 0.6901], ["O", 0.469, 0.9082, 0.7324], ["B", 0.4005, 0.1015, 0.8753], ["N", 0.2196, 0.2666, 0.9143], ["Si", 0.7562, 0.6372, 0.754], ["N", 0.343, 0.6208, 0.9664], ["B", 0.7312, 0.7187, 0.6572], ["Si", 0.257, 0.8886, 0.8114], ["O", 0.7137, 0.0421, 0.6838], ["Si", 0.5708, 0.5652, 0.8979], ["N", 0.6668, 0.3463, 0.6388], ["Si", 0.6951, 0.8401, 0.9278], ["O", 0.4141, 0.6939, 0.8484], ["N", 0.4881, 0.9863, 0.9611], ["N", 0.4305, 0.4803, 0.8733], ["B", 0.2137, 0.1334, 0.7212], ["O", 0.6293, 0.3212, 0.9637], ["B", 0.22, 0.6743, 0.9092], ["N", 0.1609, 0.8161, 0.6399], ["O", 0.6792, 0.7246, 0.7662], ["N", 0.0011, 0.4997, 0.9588], ["N", 0.2802, 0.6165, 0.6443], ["N", 0.9961, 0.8372, 0.8615], ["O", 0.922, 0.4086, 0.7998], ["N", 0.0296, 0.0046, 0.6431], ["B", 0.9518, 0.487, 0.8619], ["N", 0.6598, 0.6379, 0.6827], ["N", 0.6655, 0.9633, 0.777], ["Si", 0.0257, 0.1581, 0.85], ["B", 0.0518, 0.077, 0.758], ["Si", 0.3525, 0.3272, 0.7001], ["B", 0.3122, 0.2675, 0.7657], ["Si", 0.956, 0.3257, 0.9471], ["N", 0.6603, 0.8039, 0.644], ["N", 0.3473, 0.8402, 0.7865], ["N", 0.3505, 0.7893, 0.9219], ["N", 0.958, 0.2778, 0.9113], ["O", 0.2832, 0.975, 0.8885], ["N", 0.0907, 0.6933, 0.9049], ["Si", 0.6899, 0.2745, 0.8561], ["Si", 0.3776, 0.7591, 0.7145], ["O", 0.7918, 0.1912, 0.8605], ["N", 0.0149, 0.2567, 0.6832], ["N", 0.2154, 0.5614, 0.8033], ["N", 0.1142, 0.0843, 0.8279], ["N", 0.1049, 0.0148, 0.737], ["Si", 0.4822, 0.6051, 0.6691], ["Si", 0.0437, 0.6774, 0.9439], ["O", 0.9193, 0.9814, 0.6961], ["N", 0.0301, 0.0055, 0.9591], ["N", 0.6816, 0.8844, 0.9629], ["N", 0.5213, 0.3691, 0.6885], ["B", 0.9981, 0.6953, 0.7829], ["B", 0.6255, 0.5132, 0.7008], ["Si", 0.1758, 0.4203, 0.6652], ["N", 0.546, 0.1277, 0.7683], ["N", 0.4681, 0.9249, 0.6452], ["B", 0.2716, 0.1262, 0.8362], ["O", 0.7447, 0.3587, 0.7582], ["N", 0.5337, 0.5721, 0.815], ["O", 0.8884, 0.7524, 0.7345], ["B", 0.9395, 0.8619, 0.9448], ["N", 0.6529, 0.3069, 0.8174], ["N", 0.4942, 0.7543, 0.6892], ["B", 0.6849, 0.2157, 0.753], ["Si", 0.046, 0.1101, 0.6744], ["Si", 0.2353, 0.6658, 0.773], ["N", 0.0743, 0.8262, 0.8006], ["Si", 0.1719, 0.1815, 0.9475], ["B", 0.4847, 0.4504, 0.8019], ["Si", 0.1463, 0.8254, 0.8763], ["O", 0.3767, 0.199, 0.6385], ["O", 0.1129, 0.2949, 0.9642], ["O", 0.8406, 0.8674, 0.8136], ["N", 0.2027, 0.821, 0.9608], ["B", 0.3484, 0.8712, 0.9477], ["Si", 0.994, 0.8855, 0.8251], ["N", 0.9118, 0.7179, 0.9581], ["N", 0.4373, 0.3247, 0.7861], ["Si", 0.8204, 0.1217, 0.8902], ["N", 0.3426, 0.0726, 0.8155], ["N", 0.8546, 0.843, 0.9177], ["O", 0.2954, 0.6408, 0.7415], ["N", 0.4919, 0.4924, 0.639]]}, "definitions": "The barrier for holes is the channel's valence edge less the insulator's, and that for electrons is the insulator's conduction edge less the channel's. By our own rule, the glass's valence edge passes over one filled level for every 20 anions, which in oxides usually puts it 0.2 to 0.7 eV under the highest, and with nitrogen can put it further. Its conduction edge passes over up to as many empty levels that are spread over fewer than ten atoms.", "run_times": ["r²SCAN and HSE06 on the channel's crystal (8 atoms): 8 s on 16 vCPUs (Intel Xeon).", "melt, quench and vibrations of the glass with PET-MAD, 6 runs (135 atoms): 1,531 to 3,110 s each on 4 vCPUs (AMD EPYC, Intel Xeon).", "r²SCAN relaxation of the glass in the DFT code, with no result, 2 runs: 407 to 924 s each on 16 vCPUs (Intel Xeon).", "r²SCAN relaxation of the glass in the DFT code, 4 runs (135 atoms): 185 to 404 s each on 16 vCPUs (Intel Xeon).", "levels of the glass in the DFT code, once with HSE06 and twice with dielectric-dependent PBE0, 4 runs (135 atoms): 255 to 392 s each on 16 vCPUs (Intel Xeon).", "melt and quench of the insulator on the channel with PET-MAD, 10 runs (305 atoms): 1,459 to 2,209 s each on 16 vCPUs (AMD EPYC).", "r²SCAN relaxation of the stack in the DFT code, 10 runs (401 atoms): 203 to 559 s each on 16 vCPUs (Intel Xeon)."]}